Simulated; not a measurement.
{"formula": "Ta2V2C3", "space_group": "C2/m", "property": "optical response and colour of a metal", "method": {"name": "r²SCAN", "program": "dft", "known_error": "In our tests on 21 metals, its reflectance near 633 nm missed the measured one by 4 percentage points in the median, but by 19 to 28 in copper, TiN and AuAl₂, and in an earlier test by 38 in VN."}, "notes": ["The spectrum is that of independent particles, without local fields or spin–orbit coupling. The free electrons' damping isn't calculated, but taken as 0.1 eV. The transitions between bands are smeared by 0.1 eV, and their lifetimes, which would smooth peaks and dips, are left out.", "A reflectance is a flat surface's at normal incidence, and the colour is that of its mirror reflection in daylight. They and ε are means over polarisations. The film is free-standing and has that mean ε, and the sunlight is AM1.5G. The sphere is far smaller than the wavelength, and a value for a range is a mean over photon energy.", "The lowest plasmon is taken as the first energy at which ε₁ rises through zero with an ε₂ under 2, or under 5 if that zero is sharp. The strongest peak of energy loss can lie far higher. Over 8 eV ε₁ often grazes zero, so the plasmon can be many eV wide, and another zero could have counted. Its energy hasn't been tested against measurement."], "structure": {"cell": {"a": 10.317, "b": 3.064, "c": 5.201, "beta": 106.11}, "sites": [["Ta", "4i", 0.3832, 0, 0.1426], ["V", "4i", 0.1466, 0, 0.3519], ["C", "2a", 0, 0, 0], ["C", "4i", 0.2475, 0, 0.7471]], "relaxed_in": "r²SCAN", "starting_structure": "a calculated one from the Alexandria database"}, "values": {"unscreened_plasma_energy_of_free_electrons_eV": 4.2, "least_unscreened_plasma_energy_over_polarisations_eV": 3.69, "polarisation_of_plasmon_and_onset": "in the direction in which the crystal conducts best", "lowest_plasmon_eV": 23.76, "interband_onset_eV": null, "reflectance_percent": {"450 nm": 48, "550 nm": 51, "633 nm": 53, "650 nm": 53}, "permittivity_at_633_nm": {"ε1": 3.7, "ε2": 21}, "interband_ε2": {"0.5 eV": 53, "0.75 eV": 37, "1 eV": 27, "1.25 eV": 23, "1.5 eV": 21, "2 eV": 21, "3 eV": 16, "5 eV": 11}, "colour_CIELAB": {"L*": 77, "a*": 0, "b*": 3, "C*": 3}, "sunlight_absorbed_by_an_opaque_piece_percent": 45, "daylight_through_a_10_nm_film_percent": 23, "width_of_hyperbolic_range_eV": 0.0, "absorption_of_a_small_sphere_in_water_um2_per_um3": {"400 to 700 nm": 13, "700 to 1350 nm": 5.3}, "mean_interband_ε2_from_800_to_2500_nm": 30}, "ground_state": {"method": "r²SCAN", "program": "dft", "energy_above_hull_meV_per_atom": 2, "magnetic_order": "none"}, "notes_on_the_results": {"notes": ["The free electrons' plasma energy is 4.20 eV (4.4 along b, 4.4 at 3° from a and 3.7 nearly perpendicular to the ab plane). The plasmon is given for light polarised in the direction in which the crystal conducts best. That polarisation's ε₁ first rises through zero at 1.16 eV, but with an ε₂ of 23 that is too damped to count as a plasmon. The lowest zero that is sharp, or has little loss, is the plasmon at 23.76 eV.", "For light polarised in the direction in which the crystal conducts best, the ε₂ of the transitions between bands is already over 1 at 0.3 eV, the lowest energy that is looked at, so no onset is given. A clear window, in which it stays under 1 just above the plasmon, is looked for only where the plasmon lies under 5 eV.", "At 633 nm, by axis, ε is −0.88 + 19i nearly perpendicular to the bc plane, 2.7 + 24i along b and 9.2 + 22i at 3° from c. Depending on the polarisation, the reflectance runs from 51 to 55%, a contrast of 4 points.", "The absorption of a small sphere of it in water has no strong, clear peak between 0.5 and 5 eV, but rises to 44 μm² per μm³ by 5 eV. The sphere's plasmon needs ε₁ near −3.5 and a small ε₂.", "From 0.77 eV to 1.51 eV, ε₁ is negative for one polarisation and positive for another, and that is the widest of several such stretches. But to count as hyperbolic it has to be larger in size than ε₂ in both, and no such range is 0.05 eV wide. Within that stretch it comes nearest at 1.14 eV, where ε is −6.2 + 28i nearly perpendicular to the bc plane and 5.0 + 24i at 9° from c."]}, "run_times": {"this_property": ["r²SCAN single point with independent-particle optics (7 atoms, 784 k-points, 47 empty bands): 15 min on 4 vCPUs (AMD EPYC)."]}}